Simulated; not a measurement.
{"formula": "ScV3B8", "space_group": "P6/mmm", "property": "relaxed structure and formation energy", "method": {"name": "r²SCAN", "program": "dft", "known_error": "On alloys and other crystals with few anions or none in our tests, it missed measured formation enthalpies by 0.05 eV per atom and volumes by 1.5% on average. Its competing phases and elements may have used any of our builds. Put on one zero, their energies agreed within 0.13 meV per atom in nine of ten, but about one magnetic run in fifty ended in another state."}, "notes": ["A learned potential took the relaxation's first steps, and DFT finished it. No distortion of lower symmetry was looked for, except any that an order of spins or orbitals brings, so the crystal may be unstable against one.", "The hull is built from a list of measured and predicted phases of these elements, in the same method. Most of those were relaxed by a learned potential and then loosely by DFT, which in a few left the potential's cell as it was.", "In our tests the cohesive energies of 22 transition metals missed by 0.4 eV per atom on average, and a compound carries its elements' errors in proportion.", "The states at the Fermi level are averaged over about 0.1 eV.", "A label such as V1 counts that element's sites, in the structure's order.", "The formation energy is relative to hcp Sc (ferromagnetic in r²SCAN, unlike the real metal; the moments lower that metal by about 40 meV per Sc atom), bcc V and α-rhombohedral B.", "Our list of phases has no other structure of this formula, so none was compared."], "values": {"formation_energy_eV_per_atom": -0.829, "energy_above_hull_meV_per_atom": 0, "cohesive_energy_eV_per_atom": 6.46, "band_gap_eV": 0.0, "states_at_fermi_level_per_eV_per_atom": 0.29, "unenhanced_sommerfeld_coefficient_mJ_per_K2_per_mol_of_atoms": 0.68, "density_g_per_cm3": 4.77, "volume_Å3_per_atom": 8.25, "magnetic_order": "none", "dimensions_of_bonding": 3, "is_polar": false, "nearest_neighbours_Å": {"B–B": 1.74, "V–B": 2.28, "Sc–B": 2.49}, "neighbours": {"Sc": "12 B at 2.49 Å, 6 Sc at 3.01 Å and 2 V at 3.33 Å", "V1": "12 B at 2.30 Å and 8 V (2 at 2.97 and 6 at 3.01 Å)", "V2": "12 B (6 at 2.28 and 6 at 2.33 Å), 7 V (1 at 2.97 and 6 at 3.01 Å) and 1 Sc at 3.33 Å", "B1": "3 B at 1.74 Å, 3 V at 2.33 Å and 3 Sc at 2.49 Å", "B2": "3 B at 1.74 Å and 6 V (3 at 2.28 and 3 at 2.30 Å)"}, "lowest_mixture_of_other_formulas": [{"formula": "VB2", "space_group": "P6/mmm", "share_of_atoms": 0.5, "formation_energy_eV_per_atom": -0.774, "structure_is_from": "the Materials Project"}, {"formula": "ScVB4", "space_group": "P6/mmm", "share_of_atoms": 0.5, "formation_energy_eV_per_atom": -0.884, "structure_is_from": "OQMD"}], "energy_above_that_mixture_meV_per_atom": 0}, "structure": {"cell": {"a": 3.011, "c": 12.604}, "sites": [["Sc", "1a", 0, 0, 0], ["V", "1b", 0, 0, 0.5], ["V", "2e", 0, 0, 0.2643], ["B", "4h", "1/3", "2/3", 0.1414], ["B", "4h", "1/3", "2/3", 0.3809]], "relaxed_in": "r²SCAN", "before_relaxation": {"source": "a calculated one, made by putting other elements into a structure from the Materials Project or the Crystallography Open Database and relaxing it with the learned potential PET-OMat", "space_group": "P6/mmm", "cell": {"a": 3.021, "c": 12.654}, "sites": [["Sc", "1a", 0, 0, 0], ["V", "1b", 0, 0, 0.5], ["V", "2e", 0, 0, 0.2637], ["B", "4h", "1/3", "2/3", 0.1405], ["B", "4h", "1/3", "2/3", 0.3802]]}}, "notes_on_the_results": {"notes": ["No lower state came from starting with parallel or opposed spins."]}, "run_times": {"relaxation_and_ground_state": ["The learned potential PET-OMat, first guess at the structure, which DFT may not use (12 atoms): 11 s on 4 vCPUs (Intel Xeon).", "r²SCAN single point, 8 runs (12 atoms): from 7 s (576 k-points, light settings) to 14 s (1,024 k-points) on 4 vCPUs (AMD EPYC), summing to 84 s.", "r²SCAN single point, 4 runs (24 atoms, 288 k-points, spin-polarised, light settings): 9 to 22 s each on 16 vCPUs (AMD EPYC), summing to 56 s.", "r²SCAN relaxation (12 atoms, 432 k-points, 6 steps): 17 s on 4 vCPUs (AMD EPYC).", "r²SCAN relaxation (12 atoms, 1,024 k-points, 5 steps): 11 s on 16 vCPUs (AMD EPYC).", "r²SCAN single point with band energies (12 atoms, 676 k-points, bands at 216 k-points): 7 s on 16 vCPUs (AMD EPYC).", "Together these used 27 vCPU-minutes."]}}